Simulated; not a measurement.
{"formula": "SrPt4Si4", "space_group": "I4/m", "property": "optical response and colour of a metal", "method": {"name": "r²SCAN", "program": "dft", "known_error": "In our tests on 21 metals, its reflectance near 633 nm missed the measured one by 4 percentage points in the median, but by 19 to 28 in copper, TiN and AuAl₂, and in an earlier test by 38 in VN."}, "notes": ["The spectrum is that of independent particles, without local fields or spin–orbit coupling. The free electrons' damping isn't calculated, but taken as 0.1 eV. The transitions between bands are smeared by 0.1 eV, and their lifetimes, which would smooth peaks and dips, are left out.", "A reflectance is a flat surface's at normal incidence, and the colour is that of its mirror reflection in daylight. They and ε are means over polarisations. The film is free-standing and has that mean ε, and the sunlight is AM1.5G. The sphere is far smaller than the wavelength, and a value for a range is a mean over photon energy.", "The lowest plasmon is taken as the first energy at which ε₁ rises through zero with an ε₂ under 2, or under 5 if that zero is sharp. The strongest peak of energy loss can lie far higher. Over 8 eV ε₁ often grazes zero, so the plasmon can be many eV wide, and another zero could have counted. Its energy hasn't been tested against measurement."], "structure": {"cell": {"a": 8.377, "c": 4.63}, "sites": [["Sr", "2a", 0, 0, 0], ["Pt", "8h", 0.1848, 0.3345, 0], ["Si", "8h", 0.1154, 0.6148, 0]], "relaxed_in": "r²SCAN", "starting_structure": "a calculated one from the Alexandria database"}, "values": {"unscreened_plasma_energy_of_free_electrons_eV": 2.85, "polarisation_of_plasmon_and_onset": "none, as they are those of the mean ε", "lowest_plasmon_eV": 17.44, "interband_onset_eV": null, "reflectance_percent": {"450 nm": 48, "550 nm": 41, "633 nm": 37, "650 nm": 37}, "permittivity_at_633_nm": {"ε1": 13, "ε2": 8.9}, "interband_ε2": {"0.5 eV": 21, "0.75 eV": 8.5, "1 eV": 7.8, "1.25 eV": 8.9, "1.5 eV": 8.6, "2 eV": 9.0, "3 eV": 19, "5 eV": 7.8}, "colour_CIELAB": {"L*": 70, "a*": -1, "b*": -8, "C*": 8}, "sunlight_absorbed_by_an_opaque_piece_percent": 58, "daylight_through_a_10_nm_film_percent": 33, "width_of_hyperbolic_range_eV": 0.0, "absorption_of_a_small_sphere_in_water_um2_per_um3": {"400 to 700 nm": 7.9, "700 to 1350 nm": 5.7}, "mean_interband_ε2_from_800_to_2500_nm": 9.4}, "ground_state": {"method": "r²SCAN", "program": "dft", "energy_above_hull_meV_per_atom": 0, "magnetic_order": "none"}, "notes_on_the_results": {"notes": ["The free electrons' plasma energy is 2.85 eV (2.8 across c and 2.9 along c). The mean ε₁ first rises through zero at 0.85 eV, but with an ε₂ of 9.1 that is too damped to count as a plasmon. The lowest zero that is sharp, or has little loss, is the plasmon at 17.44 eV.", "Up to 8 eV, the mean ε₂ of the transitions between bands has a local peak of 19 at 2.9 eV. It is already over 1 at 0.3 eV, the lowest energy that is looked at, so no onset is given. A clear window, in which it stays under 1 just above the plasmon, is looked for only where the plasmon lies under 5 eV.", "At 633 nm, depending on the polarisation, it reflects 35% across c and 42% along c, a contrast of 7 points.", "Between 0.5 and 5 eV, a small sphere of it in water absorbs with its most prominent peak at 0.83 eV, where its cross-section for each volume is 8.9 μm² per μm³ and ε is −2.2 + 8.5i for the polarisation that absorbs most. By 5 eV that cross-section has risen further, to 61. The sphere's plasmon needs ε₁ near −3.5 and a small ε₂.", "From 6.61 eV to 8 eV, the highest that is looked at, ε₁ is negative for one polarisation and positive for another, and that is the widest of several such stretches. But to count as hyperbolic it has to be larger in size than ε₂ in both, and no such range is 0.05 eV wide. Within that stretch it comes nearest at 7.66 eV, where ε is 1.3 + 5.7i across c and −1.4 + 6.3i along c."]}, "run_times": {"this_property": ["r²SCAN single point with independent-particle optics (9 atoms, 360 k-points, 123 bands, k·p interpolation between the k-points): 96 s on 4 vCPUs (AMD EPYC)."]}}